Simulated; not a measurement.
{"formula": "Mg8Zn2Ga", "space_group": "C2/m", "property": "electric field gradients and quadrupole couplings", "method": {"name": "r²SCAN", "program": "dft", "known_error": "In our tests on 74 crystals, 83 quadrupole couplings of various elements lay typically 10% from the measured ones, and within 25% four times in five, though small ones can be far off."}, "notes": ["The gradients are for atoms at rest. Vzz is the tensor's principal value of largest size. A coupling is the size of eQVzz/h, for the isotope's tabulated quadrupole moment Q (Stone, IAEA, INDC(NDS)-0833, 2021). A site's number counts its element's sites in the structure's order."], "caution": "Some of these results are doubtful; see the notes after them.", "values": {"sites": {"Mg1": {"Vzz_1e21_V_per_m2": 1.5, "asymmetry": 0.1, "isotope": "25Mg", "quadrupole_coupling_size_MHz": 7.2, "highest_NQR_line_MHz": 2.16}, "Mg2": {"Vzz_1e21_V_per_m2": -0.29, "asymmetry": 0.26, "isotope": "25Mg", "quadrupole_coupling_size_MHz": 1.38, "highest_NQR_line_MHz": 0.41}, "Mg3": {"Vzz_1e21_V_per_m2": -0.8, "asymmetry": 0.46, "isotope": "25Mg", "quadrupole_coupling_size_MHz": 3.87, "highest_NQR_line_MHz": 1.12}, "Mg4": {"Vzz_1e21_V_per_m2": 0.59, "asymmetry": 0.19, "isotope": "25Mg", "quadrupole_coupling_size_MHz": 2.84, "highest_NQR_line_MHz": 0.845}, "Zn": {"Vzz_1e21_V_per_m2": 1.92, "asymmetry": 0.49, "isotope": "67Zn", "quadrupole_coupling_size_MHz": 5.67, "highest_NQR_line_MHz": 1.63}, "Ga": {"Vzz_1e21_V_per_m2": -2.79, "asymmetry": 0.86, "Vzz_axis": "at 37° to its shortest bond (to Mg)", "isotope": "69Ga", "quadrupole_coupling_size_MHz": 11.5, "highest_NQR_line_MHz": 6.44}}}, "structure": {"cell": {"a": 15.488, "b": 4.575, "c": 6.766, "beta": 113.35}, "sites": [["Mg", "4i", 0.1005, 0, 0.4512], ["Mg", "4i", 0.1704, 0, 0.9344], ["Mg", "4i", 0.3137, 0, 0.7316], ["Mg", "4i", 0.4757, 0, 0.2316], ["Zn", "4i", 0.3171, 0, 0.3267], ["Ga", "2a", 0, 0, 0]], "relaxed_in": "r²SCAN", "starting_structure": "a calculated one from the Alexandria database"}, "ground_state": {"method": "r²SCAN", "program": "dft", "energy_above_hull_meV_per_atom": 33, "magnetic_order": "none"}, "notes_on_the_results": {"notes": ["By Löwdin's projections, Ga's p orbital along the axis of Vzz holds 1.33 electrons, and the two across it 1.29 each on average. These counts move charge from anions to cations, so they compare only between sites with like neighbours, and to about 0.03 electron. In our tests an imbalance of under 0.2 electron followed the gradient poorly.", "At Mg1, Mg2, Mg3, Mg4 and Zn, a coarser mesh of k-points may change the gradient by up to a quarter, or by 0.04 × 10²¹ V/m² where it is small.", "Where the asymmetry is near 1, Vzz's sign and axis say little."]}, "run_times": {"this_property": ["r²SCAN single point with electric field gradients, 2 runs (11 atoms): 10 s (432 k-points) and 18 s (960 k-points) on 16 vCPUs (AMD EPYC).", "r²SCAN single point (11 atoms, 432 k-points): 13 s on 16 vCPUs (AMD EPYC).", "Together these used 11 vCPU-minutes."]}}